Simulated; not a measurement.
{"formula": "BiInTe", "space_group": "Pnma", "property": "band gap", "method": {"name": "HSE06, without phonons or spin–orbit coupling, but for the values that name the coupling", "program": "dft", "known_error": "In our tests on 56 compounds of Tl, Pb or Bi, HSE06 without spin–orbit coupling missed the measured gap by 0.5 eV on average, and was usually too wide."}, "notes": ["HSE06's band edges were sought on its k-mesh, at points where the ground state's bands lie at or near their edges, and where its own levels pointed to a narrower gap. So a place that symmetry doesn't fix is usually taken from those bands, and is only rough.", "The change that spin–orbit coupling makes to the gap is from HSE06 made self-consistent with it.", "The gap with the coupling is the one to compare with measurement.", "In our tests on 16 gaps under 4 eV, HSE06 with the coupling was 0.2 eV narrower than measured on average, and it can be 1 eV narrower in an ionic crystal.", "Coordinates of k are in the reciprocal axes of the conventional cell.", "The remaining notes are on the crystal's structure and ground state.", "The ground state's two gaps alone don't show whether spin–orbit coupling has inverted the bands."], "caution": "Some of these results are doubtful; see the notes after them.", "structure": {"cell": {"a": 17.417, "b": 4.414, "c": 5.393}, "sites": [["Bi", "4c", 0.0322, 0.25, 0.1655], ["In", "4c", 0.1699, 0.25, 0.8651], ["Te", "4c", 0.3261, 0.25, 0.0216]], "relaxed_in": "r²SCAN+rVV10", "starting_structure": "a calculated one from the Open Quantum Materials Database"}, "values": {"band_gap_eV": 0.96, "gap_type": "direct", "valence_top_at": "near k = (0, 0, 0.2)", "conduction_bottom_at": "near k = (0, 0, 0.2)", "least_direct_gap_eV": 0.96, "band_gap_with_spin_orbit_eV": 0.35, "gap_type_with_spin_orbit": "indirect, but nearly direct", "least_direct_gap_with_spin_orbit_eV": 0.36}, "ground_state": {"method": "r²SCAN+rVV10", "program": "dft", "energy_above_hull_meV_per_atom": 0, "band_gap_eV": 0.76, "band_gap_with_spin_orbit_eV": 0.27, "magnetic_order": "none"}, "notes_on_the_results": {"notes": ["In so narrow a gap the coupling may have inverted the bands, which this calculation doesn't check."]}, "run_times": {"this_property": ["HSE06 single point with band energies (12 atoms, 36 k-points, bands at 4 k-points): 30 s on 32 vCPUs (AMD EPYC).", "HSE06 single point with band energies, 2 runs (12 atoms, bands at 4 k-points): 25 s (12 k-points) and 35 s (30 k-points) on 16 vCPUs (AMD EPYC).", "HSE06+SOC single point with band energies, 3 runs (12 atoms, 30 k-points): from 4.0 min (bands at 2 k-points) to 5.9 min (bands at 8 k-points) on 16 vCPUs (AMD EPYC), summing to 16 min.", "Together these used 4.7 vCPU-hours."]}}